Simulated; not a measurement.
{"formula": "Rb2HgO2", "space_group": "I4/mmm", "property": "surface energy and band edges", "of": {"face": "(1 1 0)", "termination": "Rb2HgO2, with Rb2HgO2 at 2.92 Å beneath it as cut"}, "method": {"name": "r²SCAN on a slab, with HSE06 for the band edges that are marked so", "program": "dft", "known_error": "In our tests on ten faces, ionisation energies were on average 0.4 eV off in HSE06 and 0.8 in r²SCAN, and up to 1.1 and 1.7 too low (MgO), and seven faces' affinities 0.3 and 0.4 eV off on average, and up to 0.9 and 1.2; the surface energy is untested."}, "notes": ["The band edges are the crystal's own, and leave out the face's states in the gap.", "The cut breaks 9.6 Rb–O (2.95 Å) bonds per nm², for the two new faces together.", "The slab is bare and stoichiometric. A learned potential (PET-OMat) chose its cut and starting positions, from which r²SCAN relaxed it, with its middle held. A reconstruction may have been missed.", "The values leave out spin–orbit coupling.", "The remaining notes are on the crystal's structure and ground state.", "The gap in r²SCAN is typically 20 to 30% too narrow, by our tests."], "values": {"surface_energy_J_per_m2": 0.19, "ionisation_energy_eV": 4.15, "electron_affinity_eV": 1.57, "ionisation_energy_hse06_eV": 4.85, "electron_affinity_hse06_eV": 1.33, "gap_at_face_eV": 2.41, "filled_surface_states_above_valence_top_eV": 0.17, "tensile_surface_stress_averaged_over_directions_N_per_m": 0.4, "outer_atoms_move_out_from_slab_middle_A": {"Rb": 0.0, "Hg": -0.06, "O": -0.08}}, "structure": {"cell": {"a": 4.135, "c": 14.246}, "sites": [["Rb", "4e", 0, 0, 0.3328], ["Hg", "2a", 0, 0, 0], ["O", "4e", 0, 0, 0.1381]], "relaxed_in": "r²SCAN", "starting_structure": "a measured one from the Crystallography Open Database", "slab": {"atoms": 35, "thickness_A": 20.5, "surface_cell": {"a": 5.85, "b": 7.7, "gamma": 112.3}}}, "ground_state": {"method": "r²SCAN", "program": "dft", "energy_above_hull_meV_per_atom": 0, "magnetic_order": "none"}, "run_times": {"this_property": ["The learned potential PET-OMat, first guess at the structure, which DFT may not use (5 atoms): 10 s on 4 vCPUs (AMD EPYC).", "The learned potential PET-OMat, screening and relaxations of candidate slabs, 3 runs (at most 128 atoms): from 23 s (1 face) to 2.3 min (13 faces) on 16 vCPUs, summing to 3.2 min.", "r²SCAN relaxation in a fixed cell, 4 runs (cell with vacuum): from 12 s (25 atoms, 9 k-points, 4 steps) to 23 s (30 atoms, 16 k-points, 4 steps) on 16 vCPUs (AMD EPYC), summing to 63 s.", "r²SCAN relaxation in a fixed cell, 2 runs (16 k-points, cell with vacuum): 9 s (10 atoms, 4 steps) and 11 s (15 atoms, 2 steps) on 4 vCPUs (AMD EPYC).", "r²SCAN single point, 10 runs: from 5 s (5 atoms, 100 k-points) to 21 s (20 atoms, 15 k-points, cell with vacuum) on 4 vCPUs (AMD EPYC), summing to 1.7 min.", "r²SCAN single point, 2 runs (cell with vacuum): 15 s (30 atoms, 15 k-points) and 16 s (35 atoms, 16 k-points) on 16 vCPUs (AMD EPYC).", "r²SCAN single point with band energies, 3 runs (cell with vacuum): from 12 s (15 atoms, 25 k-points, bands at 23 k-points) to 35 s (35 atoms, 16 k-points, bands at 26 k-points) on 16 vCPUs (AMD EPYC), summing to 79 s.", "r²SCAN single point with band energies, 2 runs (5 atoms, bands at 1 k-point): 3 s (72 k-points) and 4 s (75 k-points) on 4 vCPUs (AMD EPYC).", "HSE06 single point with band energies (5 atoms, 72 k-points, bands at 2 k-points): 9 s on 16 vCPUs (AMD EPYC).", "HSE06 single point, 3 runs (9 k-points, cell with vacuum): from 10 s (10 atoms) to 32 s (20 atoms) on 16 vCPUs (AMD EPYC), summing to 69 s.", "Together these used 2.1 vCPU-hours.", "These runs were for 3 cuts of its faces together."]}}